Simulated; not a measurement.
{"formula": "HfTi3O8", "space_group": "P-1", "property": "thermal expansion", "method": {"name": "the quasi-harmonic approximation to first order (Grüneisen's relation), by finite displacements in r²SCAN", "program": "The DFT code for the forces and stresses, with our own scripts for the phonons and their sums", "known_error": "In our test of r²SCAN on 31 insulators without moments, mostly simple and all bonded in three dimensions, which left out unsettled results, the mean coefficient near 300 K was typically 9% from the measured one, and nine in ten were within 20%."}, "notes": ["Wavevectors q are in the reciprocal axes of the conventional cell.", "The values leave out spin–orbit coupling.", "The remaining notes are on the crystal's structure and ground state.", "The gap in r²SCAN is typically 20 to 30% too narrow, by our tests."], "values": {"mean_linear_expansion_at_300_K_1e-6_per_K": null}, "structure": {"cell": {"a": 4.891, "b": 5.16, "c": 9.853, "alpha": 91.16, "beta": 90.99, "gamma": 99.23}, "sites": [["Hf", "2i", 0.2148, 0.2923, 0.228], ["Ti", "2i", 0.2172, 0.2761, 0.7245], ["Ti", "2i", 0.2349, 0.7904, 0.5234], ["Ti", "2i", 0.2372, 0.7901, 0.0265], ["O", "2i", 0.0377, 0.0412, 0.3764], ["O", "2i", 0.0461, 0.0427, 0.8702], ["O", "2i", 0.0598, 0.5562, 0.3781], ["O", "2i", 0.0687, 0.5327, 0.881], ["O", "2i", 0.4231, 0.6312, 0.6524], ["O", "2i", 0.4411, 0.1368, 0.5934], ["O", "2i", 0.4409, 0.6567, 0.1605], ["O", "2i", 0.4441, 0.1448, 0.0863]], "relaxed_in": "r²SCAN", "starting_structure": "an ordered model of a disordered alloy, made by putting other elements into a structure from the Materials Project or the Crystallography Open Database and relaxing it with the learned potential PET-OMat"}, "ground_state": {"method": "r²SCAN", "program": "dft", "energy_above_hull_meV_per_atom": 50, "magnetic_order": "none"}, "notes_on_the_results": {"notes": ["The expansion isn't settled, since at the wavevectors that were sampled some modes change so steeply with strain that by 300 K the terms which this first-order theory leaves out are large. The mode most at fault lies at 86 cm⁻¹, with 43% of its kinetic energy on Ti, and has a Grüneisen parameter of 19.6. Taken at face value it gives a mean linear coefficient of 16.1 × 10⁻⁶/K. The numbers that follow may be far off, and aren't counted as results. The phonons are frozen waves at 2 special wavevectors, in supercells of up to 48 atoms, with the crystal pulled and pushed by up to 0.8%. The wavevectors were chosen from the lattice alone, since none of the learned potentials could guide the choice.", "At 300 K the mean linear coefficient is 16.1 × 10⁻⁶/K: 17.0 along a, 39.7 along b and −12.7 along c. That is for the cell about which the crystal was pulled, since its energy at 0 K has no minimum near enough to be trusted. There the modes' mean Grüneisen parameter is 2.01, and the bulk modulus 123.7 GPa by Reuss's bound.", "The calculated modes' frequencies follow, in cm⁻¹ in the cell about which the crystal was pulled, with each one's Grüneisen parameter under an even pressure in brackets. At q = (0, 0, 1/2), which stands for 50.0% of the zone: 48 (4.07), 52 (6.86), 65 (5.06), 70 (5.39), 114 (3.07), 123 (3.95), 123 (3.33), 133 (0.99), 150 (8.41), 156 (5.74), 170 (3.80), 177 (2.39), 196 (1.04), 206 (0.51), 206 (3.24), 214 (1.74), 231 (1.53), 236 (3.14), 252 (4.30), 255 (3.54), 262 (3.65), 267 (2.73), 279 (1.35), 284 (0.19), 289 (3.33), 295 (2.74), 301 (2.17), 304 (3.69), 319 (−0.26), 322 (1.01), 324 (−0.15), 334 (1.07), 334 (1.91), 342 (0.63), 344 (1.84), 361 (0.75), 369 (0.49), 383 (2.16), 384 (2.80), 401 (0.36), 424 (0.31), 427 (0.67), 428 (0.31), 452 (0.67), 459 (−0.28), 459 (0.34), 476 (0.78), 486 (−0.68), 495 (0.28), 501 (−0.57), 519 (0.07), 528 (1.28), 529 (0.05), 542 (0.08), 553 (0.16), 561 (0.36), 567 (0.49), 574 (0.80), 590 (0.49), 591 (0.41), 601 (0.00), 612 (1.27), 633 (0.40), 651 (0.81), 708 (0.60), 713 (0.43), 740 (0.42), 742 (0.49), 786 (0.52), 796 (0.19), 803 (−0.11), 820 (0.00). At q = (1/2, 0, 1/2), which stands for 50.0% of the zone: 86 (20), 95 (5.10), 104 (9.65), 119 (4.72), 126 (2.15), 131 (0.90), 144 (5.73), 156 (3.66), 159 (4.33), 161 (2.75), 173 (4.90), 184 (−0.37), 192 (−1.55), 193 (0.36), 202 (0.67), 203 (5.40), 219 (2.14), 237 (5.56), 243 (5.21), 262 (0.14), 269 (4.78), 273 (2.99), 280 (0.48), 290 (1.26), 297 (2.59), 303 (2.91), 309 (1.82), 311 (0.90), 322 (0.31), 332 (1.26), 338 (1.37), 340 (3.42), 343 (1.68), 354 (0.89), 358 (1.39), 378 (1.09), 386 (0.44), 387 (0.49), 391 (1.17), 408 (−0.09), 412 (0.64), 418 (−0.03), 422 (0.41), 431 (0.08), 448 (0.65), 454 (0.25), 461 (0.33), 465 (1.31), 480 (0.72), 498 (−0.46), 498 (0.57), 537 (0.35), 543 (0.85), 548 (0.23), 558 (0.40), 563 (0.30), 568 (1.31), 578 (0.38), 581 (1.24), 582 (0.15), 588 (0.27), 606 (0.76), 619 (−0.63), 629 (0.09), 695 (−0.35), 707 (−0.03), 709 (−0.18), 717 (0.26), 773 (0.50), 782 (0.84), 805 (0.67), 814 (0.42).", "In DFT the crystal has no imaginary mode at the wavevectors that were calculated for these numbers, at the volume that it has at rest. But in the learned potentials PET-OMAD, PET-MAD and PET-OMat, which relax the structure in place of DFT, the crystal has an imaginary mode of 57i cm⁻¹ at rest or under a slight strain in PET-OMAD, and gives way to a deformation that keeps its symmetry in PET-MAD and PET-OMat. None of the distortions that DFT tried, frozen in with nothing relaxed, lowers its energy noticeably. If it has a very soft mode after all, so few wavevectors miss what that adds. Left out are defects, melting and other changes of phase, and any anharmonicity beyond the modes' shift with strain.", "A separate calculation of its harmonic spectrum, by frozen waves, found no imaginary mode at its own wavevectors."]}, "run_times": {"this_property": ["The learned potential PET-OMAD, relaxation, and quasi-harmonic phonons in supercells (24-atom unit cell): 4.8 min on 16 vCPUs (AMD EPYC).", "The learned potential PET-MAD, relaxation and elastic constants (24 atoms): 38 s on 16 vCPUs (Intel Xeon).", "The learned potential PET-OMat, relaxation and elastic constants (24 atoms): 38 s on 16 vCPUs (AMD EPYC).", "The learned potential PET-MAD, search for soft phonons and shears in small supercells, with nothing relaxed (24-atom unit cell, 8 irreducible q-points): 1.9 min on 4 vCPUs (AMD EPYC).", "The learned potential PET-OMat, search for soft phonons and shears in small supercells, with nothing relaxed (24-atom unit cell, 8 irreducible q-points): 1.7 min on 4 vCPUs (AMD EPYC).", "r²SCAN single point, 1021 runs: from 10 s (24 atoms, 100 k-points) to 2.2 min (48 atoms, 36 k-points) on 16 vCPUs, summing to 13 h.", "Together these used 210 vCPU-hours."]}}